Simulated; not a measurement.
{"formula": "Dy4GaSbS9", "space_group": "Aea2", "property": "relaxed structure and ground state", "method": {"name": "PBE0", "program": "our DFT code", "in_general": "The crystal is relaxed with density functional theory in our DFT code, a plane-wave PAW code, using PBE0, a hybrid functional with a quarter of exact exchange, with spin. DFT starts from a learned potential's guess (PET-MAD or PET-OMat) where that lies near the starting structure, and from the starting structure too where the guess goes far. A few collinear magnetic orders are tried wherever a moment survives, and the relaxation keeps the starting symmetry unless such an order lowers it. All this is at 0 K, for perfectly ordered crystals, without zero-point energy, spin–orbit coupling, a Hubbard U or long-range dispersion forces. Here r²SCAN relaxes each crystal first and searches its magnetic orders. PBE0 then relaxes it again on a coarser k-mesh, and its energy is corrected to the usual mesh by the change that r²SCAN shows between the two. In HSE06, where we tested it, that leaves an error of about 2 meV per atom in an insulator, and up to 20 in a metal. Where both functionals give a crystal no moments and a gap of over 0.15 eV, and r²SCAN shows that the coarser mesh displaces its structure, that is corrected in the same way.", "caveats": ["Here k is in the reciprocal axes of the conventional cell. PBE0 is meant for wide gaps. In our tests, those that it put under 5 eV were 0.5 eV too wide on average, though ZnO's and AgCl's were a little too narrow.", "Holding 4f in the core can leave false steps in formation energy against La and Lu, which keep it in the valence. We haven't measured them in PBE0. A frozen 4f shell overstates the lanthanides' contraction. In our r²SCAN tests against measured cells, insulators' volumes were typically 2% too large with Pr or Nd and 1 to 2% too small with Dy to Tm, against 0.5% too large with Y, La or Lu.", "Our PAW files hold the 4f electrons of Dy in the core, as those of a trivalent ion, so its 4f moments and levels are left out unless a method treats that shell by name."]}, "notes": ["Dy is calculated as trivalent, with its 4f electrons held in the core, so their moment and levels are left out. Its PAW file is pslibrary's, regenerated by Quantum ESPRESSO 7.5's atomic code with an added f projector that was set by agreement with VASP.", "Holding 4f in the core can leave false steps in formation energy against La and Lu, which keep it in the valence. We haven't measured them in PBE0. A frozen 4f shell overstates the lanthanides' contraction. In our r²SCAN tests against measured cells, insulators' volumes were typically 2% too large with Pr or Nd and 1 to 2% too small with Dy to Tm, against 0.5% too large with Y, La or Lu."], "structure": {"cell": {"a": 13.464, "b": 13.819, "c": 14.101}, "sites": [["Dy", "8b", 0.0995, 0.1716, 0], ["Dy", "8b", 0.1043, 0.1095, 0.4539], ["Dy", "8b", 0.1865, 0.1658, 0.7194], ["Dy", "8b", 0.1884, 0.3903, 0.4924], ["Ga", "8b", 0.0905, 0.3943, 0.2277], ["Sb", "8b", 0.1134, 0.4196, 0.7652], ["S", "4a", 0, 0, 0.0084], ["S", "4a", 0, 0, 0.635], ["S", "8b", 0.0142, 0.1938, 0.8198], ["S", "8b", 0.0696, 0.2543, 0.5752], ["S", "8b", 0.0818, 0.0933, 0.2581], ["S", "8b", 0.0994, 0.4095, 0.9374], ["S", "8b", 0.1889, 0.3002, 0.1324], ["S", "8b", 0.1976, 0.4863, 0.3163], ["S", "8b", 0.2444, 0.2324, 0.3876], ["S", "8b", 0.2462, 0.0579, 0.0718]], "relaxed_in": "PBE0", "starting_structure": "a measured one from the Crystallography Open Database", "before_relaxation": {"space_group": "Aea2", "cell": {"a": 13.476, "b": 13.81, "c": 14.011}, "sites": [["Dy", "8b", 0.1007, 0.1714, 0], ["Dy", "8b", 0.1037, 0.1111, 0.448], ["Dy", "8b", 0.183, 0.1655, 0.717], ["Dy", "8b", 0.1869, 0.3905, 0.4901], ["Ga", "8b", 0.0917, 0.3945, 0.2268], ["Sb", "8b", 0.113, 0.4199, 0.7597], ["S", "4a", 0, 0, 0.0085], ["S", "4a", 0, 0, 0.6344], ["S", "8b", 0.0104, 0.1956, 0.8212], ["S", "8b", 0.0681, 0.2534, 0.5738], ["S", "8b", 0.0818, 0.0944, 0.2499], ["S", "8b", 0.0991, 0.4103, 0.9335], ["S", "8b", 0.1902, 0.301, 0.1311], ["S", "8b", 0.1966, 0.4888, 0.3156], ["S", "8b", 0.2453, 0.2338, 0.3845], ["S", "8b", 0.2485, 0.0574, 0.0693]]}}, "values": {"volume_Å3_per_atom": 21.86, "density_g_per_cm3": 5.72, "band_gap_eV": 3.83, "least_direct_gap_eV": 3.87, "magnetic_order_without_4f_moments": "none"}, "measured": ["Measured at an unlisted temperature: a = 13.476 Å, b = 13.810 Å and c = 14.011 Å (Chen et al., Journal of the American Chemical Society, 2011; COD 4105843). The relaxed volume is 0.6% larger. In the measured cell, the relaxed fractional coordinates put every atom within 0.09 Å of its measured place."], "notes_on_the_results": {"notes": ["Relaxed Dy₄GaSbS₉: space group Aea2, 60 atoms in the primitive cell, 21.86 Å³ per atom, 5.72 g/cm³", "Neighbours: Dy1 has 7 S (6 at 2.71 to 2.84 and 1 at 3.40 Å) [2 more S at 3.80 to 3.87 Å]. Dy2 has 7 S (6 at 2.67 to 2.79 and 1 at 3.28 Å) [2 more S at 3.68 to 3.71 Å]. Dy3 has 8 S (6 at 2.71 to 2.85 and 2 at 3.32 to 3.60 Å). Dy4 has 7 S at 2.69 to 2.97 Å [1 more S at 3.84 Å]. Ga has 4 S (1 at 2.27, 2 at 2.29 and 1 at 2.31 Å) [GaS₄ tetrahedron, angles 106 to 113°]. Sb has 4 S (2 at 2.44, 1 at 2.64 and 1 at 2.80 Å) [SbS₄, all to one side, with angles of 80 to 160°]. S1 has 4 Dy (2 at 2.73 and 2 at 2.96 Å). S2 has 2 Ga at 2.31 Å (111° apart) and 4 Dy (2 at 3.28 and 2 at 3.60 Å). S3 has 1 Ga at 2.27 Å and 2 Dy at 2.74 and 2.81 Å. S4 and S9 have 4 Dy at 2.67 to 2.85 Å. S5 has 2 Sb at 2.44 and 2.64 Å and 2 Dy at 2.79 and 3.32 Å. S6 has 1 Sb at 2.44 Å and 4 Dy (2 at 2.77, 1 at 2.97 and 1 at 3.40 Å). S7 has 1 Ga at 2.29 Å and 3 Dy (1 at 2.79, 1 at 2.84 and 1 at 2.86 Å). S8 has 1 Ga at 2.29 Å, 1 Sb at 2.80 Å and 2 Dy at 2.82 and 2.84 Å. S10 has 4 Dy (1 at 2.69, 1 at 2.71 and 2 at 2.72 Å). The shortest Dy–Sb distance is 3.70 Å, Sb–Sb 3.78 Å, Ga–Ga 3.80 Å, Dy–Ga 3.82 Å and Dy–Dy 3.97 Å.", "Formation energy: −1.750 eV per atom, from hcp Dy (space group P6_3/mmc, with weak antiferromagnetic 5d moments in PBE0), α-Ga (space group Cmce), rhombohedral Sb (space group R-3m) and orthorhombic S₈ (space group Fddd).", "Magnetism: no moments. Dy's 4f moment is left out, since its 4f electrons are held in the core.", "r²SCAN had relaxed the crystal to 21.94 Å³ per atom.", "Band gap (PBE0): 3.83 eV, indirect, from a point near k = (0.32, 0.01, 0) to Γ. At their nearest, the two edges' k-points lie 0.15 Å⁻¹ apart. The least direct gap is 3.87 eV, at a point near k = (0.27, 0, 0.04). On this structure r²SCAN's gap is 2.62 eV, from a point near k = (0.32, 0.01, 0) to the zone-boundary point k = (0, 0, 1), and its least direct gap is 2.67 eV. Here k is in the reciprocal axes of the conventional cell. PBE0 is meant for wide gaps. In our tests, those that it put under 5 eV were 0.5 eV too wide on average, though ZnO's and AgCl's were a little too narrow."]}, "run_times": {"this_calculation": ["The learned potential PET-OMat, first guess at the structure, which DFT may not use (60 atoms): 9 s on 4 vCPUs (Intel Xeon).", "Our DFT code, r²SCAN single point, 3 runs (60 atoms): from 29 s (8 k-points, spin-polarised) to 1.8 min (32 k-points) on 16 vCPUs, summing to 3.0 min.", "Our DFT code, r²SCAN single point (60 atoms, 4 k-points): 18 s on 4 vCPUs (AMD EPYC).", "Our DFT code, r²SCAN relaxation (60 atoms, 8 k-points, 8 steps): 38 s on 16 vCPUs (AMD EPYC).", "Our DFT code, PBE0 relaxation (60 atoms, 4 k-points, 6 steps): 18 min on 32 vCPUs (AMD EPYC).", "Our DFT code, r²SCAN single point with band energies, 4 runs (60 atoms, 8 k-points): from 30 s (bands at 11 k-points) to 3.0 min (bands at 27 k-points) on 16 vCPUs, summing to 7.4 min.", "Our DFT code, PBE0 single point with band energies (60 atoms, 4 k-points, bands at 2 k-points): 5.0 min on 32 vCPUs (AMD EPYC).", "Together these used 15 vCPU-hours."]}}